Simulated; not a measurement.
{"formula": "LaPdSn5", "space_group": "P4/mmm", "property": "optical response and colour of a metal", "method": {"name": "r²SCAN", "program": "dft", "known_error": "In our tests on 21 metals, its reflectance near 633 nm missed the measured one by 4 percentage points in the median, but by 19 to 28 in copper, TiN and AuAl₂, and in an earlier test by 38 in VN."}, "notes": ["The spectrum is that of independent particles, without local fields or spin–orbit coupling. The free electrons' damping isn't calculated, but taken as 0.1 eV. The transitions between bands are smeared by 0.1 eV, and their lifetimes, which would smooth peaks and dips, are left out.", "A reflectance is a flat surface's at normal incidence, and the colour is that of its mirror reflection in daylight. They and ε are means over polarisations. The film is free-standing and has that mean ε, and the sunlight is AM1.5G. The sphere is far smaller than the wavelength, and a value for a range is a mean over photon energy.", "r²SCAN misplaces the f levels of La, so the transitions from or to them are unreliable.", "The lowest plasmon is taken as the first energy at which ε₁ rises through zero with an ε₂ under 2, or under 5 if that zero is sharp. The strongest peak of energy loss can lie far higher. Over 8 eV ε₁ often grazes zero, so the plasmon can be many eV wide, and another zero could have counted. Its energy hasn't been tested against measurement.", "The remaining notes are on the crystal's structure and ground state.", "r²SCAN puts grey tin, the reference for Sn, about 0.1 eV per atom too far below white tin, the metal (against the real difference in Mehl et al., arXiv:2010.07168). So a metal's formation energy can be about 0.1 eV too high for each Sn atom, as our fit to measured intermetallics also finds, with a wide scatter. That changes its energy above the hull only where elemental Sn is a competing phase."], "values": {"unscreened_plasma_energy_of_free_electrons_eV": 5.12, "least_unscreened_plasma_energy_over_polarisations_eV": 5.0, "polarisation_of_plasmon_and_onset": "none, as they are those of the mean ε", "lowest_plasmon_eV": 13.36, "interband_onset_eV": null, "reflectance_percent": {"450 nm": 64, "550 nm": 68, "633 nm": 70, "650 nm": 70}, "permittivity_at_633_nm": {"ε1": -15, "ε2": 25}, "interband_ε2": {"0.5 eV": 95, "0.75 eV": 91, "1 eV": 60, "1.25 eV": 48, "1.5 eV": 36, "2 eV": 24, "3 eV": 14, "5 eV": 5.6}, "plasmonic_quality_−ε1/ε2_at_633_nm": 0.59, "colour_CIELAB": {"L*": 86, "a*": 1, "b*": 3, "C*": 3}, "sunlight_absorbed_by_an_opaque_piece_percent": 28, "daylight_through_a_10_nm_film_percent": 18, "width_of_hyperbolic_range_eV": 0.0, "absorption_of_a_small_sphere_in_water_um2_per_um3": {"400 to 700 nm": 12, "700 to 1350 nm": 2.9}, "mean_interband_ε2_from_800_to_2500_nm": 65}, "structure": {"cell": {"a": 4.777, "c": 7.888}, "sites": [["La", "1a", 0, 0, 0], ["Pd", "1b", 0, 0, 0.5], ["Sn", "1c", 0.5, 0.5, 0], ["Sn", "4i", 0, 0.5, 0.3057]], "relaxed_in": "r²SCAN", "starting_structure": "a calculated one from the Alexandria database"}, "ground_state": {"method": "r²SCAN", "program": "dft", "energy_above_hull_meV_per_atom": 115, "magnetic_order": "none"}, "notes_on_the_results": {"notes": ["The free electrons' plasma energy is 5.12 eV (5.2 across c and 5.0 along c). With the transitions between bands, the lowest plasmon lies at 13.36 eV, where the mean ε₁ rises through zero and ε₂, with the free electrons' part, is 0.45.", "The mean ε₂ of the transitions between bands is already over 1 at 0.3 eV, the lowest energy that is looked at, so no onset is given. A clear window, in which it stays under 1 just above the plasmon, is looked for only where the plasmon lies under 5 eV.", "The absorption of a small sphere of it in water has no strong, clear peak between 0.5 and 5 eV, but rises to 92 μm² per μm³ by 5 eV. The sphere's plasmon needs ε₁ near −3.5 and a small ε₂.", "From 1.08 eV to 1.17 eV, ε₁ is negative for one polarisation and positive for another. But to count as hyperbolic it has to be larger in size than ε₂ in both, and no such range is 0.05 eV wide. Within that stretch it comes nearest at 1.12 eV, where ε is −40 + 53i across c and 1.9 + 60i along c."]}, "run_times": {"this_property": ["r²SCAN single point with independent-particle optics (7 atoms, 384 k-points, 192-point k-mesh for the optics, 119 bands, k·p interpolation between the k-points): 80 s on 4 vCPUs (AMD EPYC)."]}}